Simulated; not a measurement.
{"material": "monolayer MoTe₂ on Pt(111)", "family": "contacts to monolayer semiconductors", "design": {"channel": "MoTe2", "contact": "Pt", "face": null}, "system": "monolayer MoTe₂ on Pt(111)", "channel": "MoTe₂", "contact": "Pt", "contact_structure": "fcc", "contact_face": "(111)", "method": "One unstrained sheet on a slab of the contact, relaxed in r²SCAN+rVV10 by our DFT code, with 0.1 eV of Gaussian smearing, from a structure that the learned potential PET-MAD had chosen and relaxed. The free sheet's HSE06 band edges, with spin–orbit shifts from r²SCAN in VASP, are placed by the electrostatic potential at the sheet's innermost atoms. The values are the cells' weighted mean.", "check_against_measurements": {"summary": "Against published spectra of 18 monolayers on clean conductors (such as those of Bruix et al.), hole barriers were 0.20 eV off (root mean square, and 0.64 at worst), and the change from one channel to another 0.13 eV off, while three monolayer transistors' electron barriers (Xing et al. and Liu et al.) were 0.16 to 0.63 eV under the calculated ones. The change from one contact to another is much less sure: in those spectra it was 0.23 eV off, no better than predicting no change (0.20), and in devices, mostly of thicker flakes that were calculated as one sheet, it was 0.34 eV off against 0.42, a gain that rests on one laboratory's series, with only 5 of 14 large calculated changes measured at half their size or more. One more measured contact gave no result, as its relaxation didn't settle. A later comparison, with one spectrum each of MoSSe, WSSe, PtTe₂, phosphorene, arsenene and PbI₂ (such as that of Sakano et al.), was worse: their hole barriers were 0.38 eV off (0.73 for phosphorene), and a change of channel 0.41 eV, against 0.73 for predicting none. Beyond those, only the dichalcogenides of Mo and W, PtSe₂, InSe and GaSe were compared. The other properties, the metallic compounds and most of the other contacts weren't.", "properties": {"electron barrier": {"bar": "missed, with an error of 0.23 eV in a change of contact in spectra, against 0.20 for predicting no change, though it met the bar in devices and, over all the spectra, for a change of channel", "least_change_taken_as_resolved": "0.45 eV"}, "hole barrier": {"bar": "missed, with an error of 0.23 eV in a change of contact in spectra, against 0.20 for predicting no change, though it met the bar in devices and, over all the spectra, for a change of channel", "least_change_taken_as_resolved": "0.45 eV"}}, "failed": {"a barrier's change between two contacts, against spectra": "an error in a change of 0.23 eV, against a bar of 0.40 and 0.20 for predicting no change, though it beat that against devices"}}, "limits": "This is an ideal, clean and static contact to an undoped sheet, unlike a metal that is evaporated straight onto one. The free sheet's edges are moved rigidly, which leaves out the contact's screening of the gap and the mixing of their states. Barriers read from transistors can be far lower. Only pure Fe, Co and Ni have spin, and no charge density wave is looked for. The sheet can shift one thin slab's work function by up to about 0.3 eV.", "caution": "Some of these results are doubtful; see the notes after them.", "definitions": "The electron barrier is the sheet's conduction edge less the Fermi level, and the hole barrier the Fermi level less its valence edge. The spacing is between the two facing planes of atoms. The work of separation parts the two without letting either relax.", "free_sheet": {"structure": "2H", "lattice_A": [3.539, 3.539], "ionisation_energy_eV": 5.079, "electron_affinity_eV": 3.703}, "values": {"electron_barrier_eV": 0.862, "hole_barrier_eV": 0.514, "work_function_of_slab_underside_eV": 5.835, "vacuum_level_change_on_adding_sheet_eV": -1.359, "rigid_work_of_separation_J_per_m2": 1.453, "spacing_between_outer_planes_A": 2.502}, "cells": [{"contact_thickness": "4 planes", "contact_strains": [0.0032, 0.0032], "area_A2": 140.99, "weight": 0.5, "values": {"electron_barrier_eV": 0.875, "hole_barrier_eV": 0.501, "work_function_of_slab_underside_eV": 5.853, "vacuum_level_change_on_adding_sheet_eV": -1.362, "rigid_work_of_separation_J_per_m2": 1.402, "spacing_between_outer_planes_A": 2.517}, "largest_force_eV_per_A": 0.014, "structure_from_learned_potential": {"cell_A": [[-3.539, 12.259, 0.0], [-8.847, -9.194, 0.0], [0.0, 0.0, 27.112]], "symbols": ["Mo", "Te", "Te", "Mo", "Te", "Te", "Mo", "Te", "Te", "Mo", "Te", "Te", "Mo", "Te", "Te", "Mo", "Te", "Te", "Mo", "Te", "Te", "Mo", "Te", "Te", "Mo", "Te", "Te", "Mo", "Te", "Te", "Mo", "Te", "Te", "Mo", "Te", "Te", "Mo", "Te", "Te", "Pt", "Pt", "Pt", "Pt", "Pt", "Pt", "Pt", "Pt", "Pt", "Pt", "Pt", "Pt", "Pt", "Pt", "Pt", "Pt", "Pt", "Pt", "Pt", "Pt", "Pt", "Pt", "Pt", "Pt", "Pt", "Pt", "Pt", "Pt", "Pt", "Pt", "Pt", "Pt", "Pt", "Pt", "Pt", "Pt", "Pt", "Pt", "Pt", "Pt", "Pt", "Pt", "Pt", "Pt", "Pt", "Pt", "Pt", "Pt", "Pt", "Pt", "Pt", "Pt", "Pt", "Pt", "Pt", "Pt", "Pt", "Pt", "Pt", "Pt", "Pt", "Pt", "Pt", "Pt", "Pt", "Pt", "Pt", "Pt", "Pt", "Pt", "Pt", "Pt", "Pt", "Pt", "Pt", "Pt", "Pt", "Pt", "Pt", "Pt", "Pt", "Pt", "Pt", "Pt"], "positions_A": [[-11.587, -0.882, 18.282], [-11.624, 1.2, 20.02], [-11.593, 1.132, 16.459], [-13.4, 2.19, 18.191], [-13.385, 4.218, 19.978], [-13.375, 4.226, 16.322], [-15.147, 5.228, 18.189], [-15.176, 7.259, 20.016], [-15.136, 7.325, 16.458], [-9.839, 2.194, 18.219], [-9.828, 4.246, 19.971], [-9.849, 4.21, 16.326], [-11.62, 5.221, 18.182], [-11.598, 7.256, 20.011], [-11.648, 7.319, 16.462], [-13.39, 8.337, 18.28], [-13.379, 10.354, 20.112], [-13.383, 10.357, 16.498], [-8.072, 5.246, 18.14], [-8.062, 7.269, 19.969], [-8.078, 7.306, 16.328], [-9.837, 8.308, 18.217], [-9.801, 10.348, 20.018], [-9.879, 10.356, 16.456], [-11.627, 11.358, 18.28], [-11.587, 13.448, 20.013], [-11.618, 13.375, 16.465], [-4.547, 5.248, 18.219], [-4.569, 7.298, 20.014], [-4.493, 7.312, 16.466], [-6.322, 8.338, 18.186], [-6.308, 10.367, 19.981], [-6.305, 10.353, 16.323], [-8.059, 11.393, 18.19], [-8.062, 13.421, 19.979], [-8.076, 13.427, 16.323], [-9.815, 14.452, 18.184], [-9.866, 16.487, 19.973], [-9.824, 16.486, 16.325], [-0.008, 0.009, 13.867], [-1.249, 2.465, 13.866], [-2.781, 0.142, 13.849], [-4.283, -2.192, 13.865], [-5.786, -4.529, 13.86], [-7.305, -6.859, 13.851], [-2.528, 4.92, 13.891], [-4.048, 2.611, 13.866], [-5.554, 0.308, 13.867], [-7.039, -2.03, 13.891], [-8.557, -4.398, 13.891], [-3.822, 7.418, 13.893], [-5.321, 5.084, 13.861], [-6.836, 2.79, 13.853], [-8.34, 0.474, 13.892], [-9.854, -1.9, 13.893], [-5.075, 9.915, 13.868], [-6.582, 7.563, 13.856], [-8.087, 5.251, 13.813], [-9.614, 2.941, 13.859], [-11.152, 0.604, 13.891], [-11.038, 2.189, 11.566], [-8.763, -7.589, 11.566], [-1.432, -0.73, 11.566], [-6.488, 9.194, 11.566], [-8.004, 6.859, 11.566], [-9.521, 4.524, 11.566], [-10.027, -5.108, 11.566], [-2.696, 1.751, 11.566], [-4.213, -0.584, 11.566], [-5.73, -2.919, 11.566], [-7.246, -5.254, 11.566], [-2.444, 6.567, 11.566], [-3.96, 4.232, 11.566], [-5.477, 1.897, 11.566], [-6.993, -0.438, 11.566], [-8.51, -2.773, 11.566], [-3.707, 9.048, 11.566], [-5.224, 6.713, 11.566], [-6.741, 4.378, 11.566], [-8.257, 2.043, 11.566], [-9.774, -0.292, 11.566], [-9.69, 1.313, 9.298], [-10.953, 3.794, 9.298], [-3.623, 10.653, 9.298], [-5.14, 8.318, 9.298], [-6.656, 5.983, 9.298], [-8.173, 3.648, 9.298], [-8.678, -5.983, 9.298], [-1.348, 0.876, 9.298], [-2.865, -1.459, 9.298], [-4.381, -3.794, 9.298], [-5.898, -6.129, 9.298], [-9.942, -3.502, 9.298], [-2.612, 3.357, 9.298], [-4.129, 1.022, 9.298], [-5.645, -1.313, 9.298], [-7.162, -3.648, 9.298], [-2.359, 8.172, 9.298], [-3.876, 5.838, 9.298], [-5.392, 3.502, 9.298], [-6.909, 1.168, 9.298], [-8.426, -1.168, 9.298], [-8.341, 0.438, 7.0], [-9.605, 2.919, 7.0], [-11.122, 0.584, 7.0], [-3.792, 7.443, 7.0], [-5.308, 5.108, 7.0], [-6.825, 2.773, 7.0], [-7.33, -6.859, 7.0], [0.0, 0.0, 7.0], [-5.055, 9.924, 7.0], [-6.572, 7.589, 7.0], [-8.089, 5.254, 7.0], [-8.594, -4.378, 7.0], [-1.264, 2.481, 7.0], [-2.78, 0.146, 7.0], [-4.297, -2.189, 7.0], [-5.814, -4.524, 7.0], [-9.858, -1.897, 7.0], [-2.528, 4.962, 7.0], [-4.044, 2.627, 7.0], [-5.561, 0.292, 7.0], [-7.078, -2.043, 7.0]]}, "structure_after_dft": {"cell_A": [[-3.539, 12.259, 0.0], [-8.847, -9.194, 0.0], [0.0, 0.0, 27.112]], "symbols": ["Mo", "Te", "Te", "Mo", "Te", "Te", "Mo", "Te", "Te", "Mo", "Te", "Te", "Mo", "Te", "Te", "Mo", "Te", "Te", "Mo", "Te", "Te", "Mo", "Te", "Te", "Mo", "Te", "Te", "Mo", "Te", "Te", "Mo", "Te", "Te", "Mo", "Te", "Te", "Mo", "Te", "Te", "Pt", "Pt", "Pt", "Pt", "Pt", "Pt", "Pt", "Pt", "Pt", "Pt", "Pt", "Pt", "Pt", "Pt", "Pt", "Pt", "Pt", "Pt", "Pt", "Pt", "Pt", "Pt", "Pt", "Pt", "Pt", "Pt", "Pt", "Pt", "Pt", "Pt", "Pt", "Pt", "Pt", "Pt", "Pt", "Pt", "Pt", "Pt", "Pt", "Pt", "Pt", "Pt", "Pt", "Pt", "Pt", "Pt", "Pt", "Pt", "Pt", "Pt", "Pt", "Pt", "Pt", "Pt", "Pt", "Pt", "Pt", "Pt", "Pt", "Pt", "Pt", "Pt", "Pt", "Pt", "Pt", "Pt", "Pt", "Pt", "Pt", "Pt", "Pt", "Pt", "Pt", "Pt", "Pt", "Pt", "Pt", "Pt", "Pt", "Pt", "Pt", "Pt", "Pt", "Pt"], "positions_A": [[-11.592, -0.881, 18.249], [-11.626, 1.201, 19.987], [-11.588, 1.12, 16.434], [-13.402, 2.187, 18.158], [-13.391, 4.22, 19.953], [-13.389, 4.224, 16.304], [-15.148, 5.23, 18.158], [-15.181, 7.262, 19.986], [-15.132, 7.334, 16.431], [-9.842, 2.186, 18.182], [-9.835, 4.25, 19.929], [-9.869, 4.201, 16.321], [-11.641, 5.224, 18.145], [-11.603, 7.258, 19.977], [-11.664, 7.332, 16.436], [-13.397, 8.332, 18.247], [-13.383, 10.355, 20.069], [-13.385, 10.356, 16.48], [-8.075, 5.248, 18.095], [-8.062, 7.271, 19.929], [-8.083, 7.324, 16.319], [-9.844, 8.309, 18.18], [-9.806, 10.346, 19.986], [-9.894, 10.354, 16.43], [-11.625, 11.357, 18.248], [-11.592, 13.446, 19.978], [-11.626, 13.358, 16.437], [-4.542, 5.248, 18.182], [-4.572, 7.297, 19.979], [-4.478, 7.313, 16.439], [-6.314, 8.347, 18.147], [-6.31, 10.365, 19.953], [-6.305, 10.361, 16.306], [-8.064, 11.392, 18.157], [-8.067, 13.418, 19.953], [-8.072, 13.417, 16.304], [-9.812, 14.431, 18.146], [-9.871, 16.482, 19.93], [-9.812, 16.476, 16.321], [-0.013, 0.018, 13.857], [-1.241, 2.459, 13.858], [-2.781, 0.146, 13.837], [-4.275, -2.187, 13.857], [-5.768, -4.534, 13.86], [-7.293, -6.858, 13.851], [-2.529, 4.91, 13.889], [-4.052, 2.606, 13.856], [-5.552, 0.322, 13.857], [-7.031, -2.021, 13.889], [-8.541, -4.4, 13.893], [-3.835, 7.408, 13.894], [-5.338, 5.072, 13.862], [-6.843, 2.804, 13.853], [-8.347, 0.492, 13.893], [-9.856, -1.898, 13.898], [-5.085, 9.915, 13.858], [-6.59, 7.556, 13.853], [-8.089, 5.253, 13.787], [-9.62, 2.963, 13.861], [-11.164, 0.612, 13.89], [-11.038, 2.189, 11.56], [-8.763, -7.589, 11.56], [-1.432, -0.73, 11.56], [-6.488, 9.194, 11.56], [-8.004, 6.859, 11.56], [-9.521, 4.524, 11.56], [-10.027, -5.108, 11.56], [-2.696, 1.751, 11.56], [-4.213, -0.584, 11.56], [-5.73, -2.919, 11.56], [-7.246, -5.254, 11.56], [-2.444, 6.567, 11.56], [-3.96, 4.232, 11.56], [-5.477, 1.897, 11.56], [-6.993, -0.438, 11.56], [-8.51, -2.773, 11.56], [-3.707, 9.048, 11.56], [-5.224, 6.713, 11.56], [-6.741, 4.378, 11.56], [-8.257, 2.043, 11.56], [-9.774, -0.292, 11.56], [-9.69, 1.313, 9.313], [-10.953, 3.794, 9.313], [-3.623, 10.653, 9.313], [-5.14, 8.318, 9.313], [-6.656, 5.983, 9.313], [-8.173, 3.648, 9.313], [-8.678, -5.983, 9.313], [-1.348, 0.876, 9.313], [-2.865, -1.459, 9.313], [-4.381, -3.794, 9.313], [-5.898, -6.129, 9.313], [-9.942, -3.502, 9.313], [-2.612, 3.357, 9.313], [-4.129, 1.022, 9.313], [-5.645, -1.313, 9.313], [-7.162, -3.648, 9.313], [-2.359, 8.172, 9.313], [-3.876, 5.838, 9.313], [-5.392, 3.502, 9.313], [-6.909, 1.168, 9.313], [-8.426, -1.168, 9.313], [-8.341, 0.438, 7.028], [-9.605, 2.919, 7.028], [-11.122, 0.584, 7.028], [-3.792, 7.443, 7.028], [-5.308, 5.108, 7.028], [-6.825, 2.773, 7.028], [-7.33, -6.859, 7.028], [0.0, 0.0, 7.028], [-5.055, 9.924, 7.028], [-6.572, 7.589, 7.028], [-8.089, 5.254, 7.028], [-8.594, -4.378, 7.028], [-1.264, 2.481, 7.028], [-2.78, 0.146, 7.028], [-4.297, -2.189, 7.028], [-5.814, -4.524, 7.028], [-9.858, -1.897, 7.028], [-2.528, 4.962, 7.028], [-4.044, 2.627, 7.028], [-5.561, 0.292, 7.028], [-7.078, -2.043, 7.028]]}}, {"contact_thickness": "5 planes", "contact_strains": [0.0032, 0.0032], "area_A2": 140.99, "weight": 0.5, "values": {"electron_barrier_eV": 0.849, "hole_barrier_eV": 0.527, "work_function_of_slab_underside_eV": 5.817, "vacuum_level_change_on_adding_sheet_eV": -1.356, "rigid_work_of_separation_J_per_m2": 1.504, "spacing_between_outer_planes_A": 2.487}, "largest_force_eV_per_A": 0.029, "structure_from_learned_potential": {"cell_A": [[-3.539, 12.259, 0.0], [-8.847, -9.194, 0.0], [0.0, 0.0, 29.395]], "symbols": ["Mo", "Te", "Te", "Mo", "Te", "Te", "Mo", "Te", "Te", "Mo", "Te", "Te", "Mo", "Te", "Te", "Mo", "Te", "Te", "Mo", "Te", "Te", "Mo", "Te", "Te", "Mo", "Te", "Te", "Mo", "Te", "Te", "Mo", "Te", "Te", "Mo", "Te", "Te", "Mo", "Te", "Te", "Pt", "Pt", "Pt", "Pt", "Pt", "Pt", "Pt", "Pt", "Pt", "Pt", "Pt", "Pt", "Pt", "Pt", "Pt", "Pt", "Pt", "Pt", "Pt", "Pt", "Pt", "Pt", "Pt", "Pt", "Pt", "Pt", "Pt", "Pt", "Pt", "Pt", "Pt", "Pt", "Pt", "Pt", "Pt", "Pt", "Pt", "Pt", "Pt", "Pt", "Pt", "Pt", "Pt", "Pt", "Pt", "Pt", "Pt", "Pt", "Pt", "Pt", "Pt", "Pt", "Pt", "Pt", "Pt", "Pt", "Pt", "Pt", "Pt", "Pt", "Pt", "Pt", "Pt", "Pt", "Pt", "Pt", "Pt", "Pt", "Pt", "Pt", "Pt", "Pt", "Pt", "Pt", "Pt", "Pt", "Pt", "Pt", "Pt", "Pt", "Pt", "Pt", "Pt", "Pt", "Pt", "Pt", "Pt", "Pt", "Pt", "Pt", "Pt", "Pt", "Pt", "Pt", "Pt", "Pt", "Pt", "Pt", "Pt", "Pt", "Pt", "Pt", "Pt", "Pt", "Pt"], "positions_A": [[-13.119, -1.182, 20.499], [-13.084, 0.859, 22.3], [-13.163, 0.867, 18.739], [-14.911, 1.87, 20.564], [-14.87, 3.958, 22.297], [-14.902, 3.886, 18.748], [-16.661, 4.962, 20.502], [-16.65, 7.016, 22.252], [-16.672, 6.979, 18.609], [-11.342, 1.904, 20.473], [-11.345, 3.93, 22.262], [-11.359, 3.937, 18.604], [-13.098, 4.96, 20.467], [-13.15, 6.997, 22.254], [-13.107, 6.996, 18.609], [-14.894, 8.018, 20.422], [-14.885, 10.038, 22.251], [-14.9, 10.075, 18.606], [-9.584, 4.933, 20.472], [-9.612, 6.963, 22.3], [-9.571, 7.028, 18.742], [-11.368, 8.016, 20.502], [-11.391, 10.066, 22.297], [-11.314, 10.08, 18.749], [-13.145, 11.104, 20.467], [-13.13, 13.134, 22.262], [-13.127, 13.121, 18.607], [-6.058, 4.925, 20.465], [-6.034, 6.961, 22.293], [-6.086, 7.024, 18.746], [-7.828, 8.043, 20.563], [-7.816, 10.06, 22.395], [-7.819, 10.061, 18.782], [-9.562, 11.082, 20.566], [-9.599, 13.164, 22.304], [-9.568, 13.095, 18.742], [-11.374, 14.154, 20.473], [-11.362, 16.181, 22.262], [-11.351, 16.189, 18.604], [0.008, 0.017, 16.152], [-1.276, 2.499, 16.14], [-2.779, 0.183, 16.177], [-4.293, -2.193, 16.178], [-5.814, -4.568, 16.176], [-7.334, -6.876, 16.152], [-2.527, 4.959, 16.098], [-4.054, 2.65, 16.144], [-5.592, 0.311, 16.175], [-7.109, -2.07, 16.177], [-8.608, -4.404, 16.147], [-3.764, 7.438, 16.145], [-5.283, 5.108, 16.138], [-6.833, 2.782, 16.152], [-8.362, 0.428, 16.153], [-9.868, -1.924, 16.141], [-5.015, 9.937, 16.175], [-6.534, 7.567, 16.176], [-8.073, 5.236, 16.152], [-9.606, 2.915, 16.135], [-11.106, 0.581, 16.151], [-11.038, 2.189, 13.844], [-8.763, -7.589, 13.844], [-1.432, -0.73, 13.844], [-6.488, 9.194, 13.844], [-8.004, 6.859, 13.844], [-9.521, 4.524, 13.844], [-10.027, -5.108, 13.844], [-2.696, 1.751, 13.844], [-4.213, -0.584, 13.844], [-5.73, -2.919, 13.844], [-7.246, -5.254, 13.844], [-2.444, 6.567, 13.844], [-3.96, 4.232, 13.844], [-5.477, 1.897, 13.844], [-6.993, -0.438, 13.844], [-8.51, -2.773, 13.844], [-3.707, 9.048, 13.844], [-5.224, 6.713, 13.844], [-6.741, 4.378, 13.844], [-8.257, 2.043, 13.844], [-9.774, -0.292, 13.844], [-9.69, 1.313, 11.568], [-10.953, 3.794, 11.568], [-3.623, 10.653, 11.568], [-5.14, 8.318, 11.568], [-6.656, 5.983, 11.568], [-8.173, 3.648, 11.568], [-8.678, -5.983, 11.568], [-1.348, 0.876, 11.568], [-2.865, -1.459, 11.568], [-4.381, -3.794, 11.568], [-5.898, -6.129, 11.568], [-9.942, -3.502, 11.568], [-2.612, 3.357, 11.568], [-4.129, 1.022, 11.568], [-5.645, -1.313, 11.568], [-7.162, -3.648, 11.568], [-2.359, 8.172, 11.568], [-3.876, 5.838, 11.568], [-5.392, 3.502, 11.568], [-6.909, 1.168, 11.568], [-8.426, -1.168, 11.568], [-8.341, 0.438, 9.302], [-9.605, 2.919, 9.302], [-11.122, 0.584, 9.302], [-3.792, 7.443, 9.302], [-5.308, 5.108, 9.302], [-6.825, 2.773, 9.302], [-7.33, -6.859, 9.302], [0.0, 0.0, 9.302], [-5.055, 9.924, 9.302], [-6.572, 7.589, 9.302], [-8.089, 5.254, 9.302], [-8.594, -4.378, 9.302], [-1.264, 2.481, 9.302], [-2.78, 0.146, 9.302], [-4.297, -2.189, 9.302], [-5.814, -4.524, 9.302], [-9.858, -1.897, 9.302], [-2.528, 4.962, 9.302], [-4.044, 2.627, 9.302], [-5.561, 0.292, 9.302], [-7.078, -2.043, 9.302], [-6.993, -0.438, 7.0], [-8.257, 2.043, 7.0], [-9.774, -0.292, 7.0], [-2.444, 6.567, 7.0], [-3.96, 4.232, 7.0], [-5.477, 1.897, 7.0], [-9.521, 4.524, 7.0], [-11.038, 2.189, 7.0], [-3.707, 9.048, 7.0], [-5.224, 6.713, 7.0], [-6.741, 4.378, 7.0], [-7.246, -5.254, 7.0], [-8.763, -7.589, 7.0], [-1.432, -0.73, 7.0], [-6.488, 9.194, 7.0], [-8.004, 6.859, 7.0], [-8.51, -2.773, 7.0], [-10.027, -5.108, 7.0], [-2.696, 1.751, 7.0], [-4.213, -0.584, 7.0], [-5.73, -2.919, 7.0]]}, "structure_after_dft": {"cell_A": [[-3.539, 12.259, 0.0], [-8.847, -9.194, 0.0], [0.0, 0.0, 29.395]], "symbols": ["Mo", "Te", "Te", "Mo", "Te", "Te", "Mo", "Te", "Te", "Mo", "Te", "Te", "Mo", "Te", "Te", "Mo", "Te", "Te", "Mo", "Te", "Te", "Mo", "Te", "Te", "Mo", "Te", "Te", "Mo", "Te", "Te", "Mo", "Te", "Te", "Mo", "Te", "Te", "Mo", "Te", "Te", "Pt", "Pt", "Pt", "Pt", "Pt", "Pt", "Pt", "Pt", "Pt", "Pt", "Pt", "Pt", "Pt", "Pt", "Pt", "Pt", "Pt", "Pt", "Pt", "Pt", "Pt", "Pt", "Pt", "Pt", "Pt", "Pt", "Pt", "Pt", "Pt", "Pt", "Pt", "Pt", "Pt", "Pt", "Pt", "Pt", "Pt", "Pt", "Pt", "Pt", "Pt", "Pt", "Pt", "Pt", "Pt", "Pt", "Pt", "Pt", "Pt", "Pt", "Pt", "Pt", "Pt", "Pt", "Pt", "Pt", "Pt", "Pt", "Pt", "Pt", "Pt", "Pt", "Pt", "Pt", "Pt", "Pt", "Pt", "Pt", "Pt", "Pt", "Pt", "Pt", "Pt", "Pt", "Pt", "Pt", "Pt", "Pt", "Pt", "Pt", "Pt", "Pt", "Pt", "Pt", "Pt", "Pt", "Pt", "Pt", "Pt", "Pt", "Pt", "Pt", "Pt", "Pt", "Pt", "Pt", "Pt", "Pt", "Pt", "Pt", "Pt", "Pt", "Pt", "Pt", "Pt"], "positions_A": [[-13.128, -1.179, 20.424], [-13.09, 0.855, 22.235], [-13.172, 0.87, 18.682], [-14.908, 1.867, 20.498], [-14.873, 3.96, 22.224], [-14.906, 3.87, 18.69], [-16.664, 4.956, 20.427], [-16.655, 7.022, 22.168], [-16.698, 6.972, 18.558], [-11.347, 1.909, 20.411], [-11.35, 3.932, 22.207], [-11.347, 3.928, 18.547], [-13.087, 4.94, 20.392], [-13.157, 6.995, 22.169], [-13.094, 6.982, 18.558], [-14.898, 8.018, 20.327], [-14.885, 10.038, 22.168], [-14.902, 10.099, 18.555], [-9.582, 4.932, 20.411], [-9.62, 6.968, 22.236], [-9.569, 7.033, 18.684], [-11.363, 8.019, 20.427], [-11.398, 10.069, 22.225], [-11.302, 10.087, 18.692], [-13.139, 11.125, 20.392], [-13.135, 13.135, 22.206], [-13.132, 13.139, 18.55], [-6.084, 4.923, 20.39], [-6.039, 6.96, 22.222], [-6.103, 7.033, 18.687], [-7.836, 8.037, 20.498], [-7.82, 10.06, 22.321], [-7.822, 10.062, 18.739], [-9.566, 11.085, 20.5], [-9.6, 13.166, 22.237], [-9.57, 13.087, 18.687], [-11.382, 14.15, 20.411], [-11.365, 16.182, 22.206], [-11.37, 16.181, 18.547], [0.004, 0.028, 16.138], [-1.284, 2.511, 16.137], [-2.786, 0.191, 16.164], [-4.295, -2.189, 16.168], [-5.812, -4.565, 16.162], [-7.336, -6.875, 16.142], [-2.527, 4.962, 16.063], [-4.056, 2.665, 16.135], [-5.594, 0.313, 16.162], [-7.111, -2.074, 16.165], [-8.619, -4.409, 16.136], [-3.751, 7.435, 16.135], [-5.27, 5.112, 16.135], [-6.833, 2.789, 16.142], [-8.365, 0.426, 16.138], [-9.872, -1.931, 16.135], [-5.018, 9.943, 16.161], [-6.526, 7.573, 16.163], [-8.064, 5.238, 16.138], [-9.604, 2.919, 16.128], [-11.102, 0.584, 16.143], [-11.038, 2.189, 13.832], [-8.763, -7.589, 13.832], [-1.432, -0.73, 13.832], [-6.488, 9.194, 13.832], [-8.004, 6.859, 13.832], [-9.521, 4.524, 13.832], [-10.027, -5.108, 13.832], [-2.696, 1.751, 13.832], [-4.213, -0.584, 13.832], [-5.73, -2.919, 13.832], [-7.246, -5.254, 13.832], [-2.444, 6.567, 13.832], [-3.96, 4.232, 13.832], [-5.477, 1.897, 13.832], [-6.993, -0.438, 13.832], [-8.51, -2.773, 13.832], [-3.707, 9.048, 13.832], [-5.224, 6.713, 13.832], [-6.741, 4.378, 13.832], [-8.257, 2.043, 13.832], [-9.774, -0.292, 13.832], [-9.69, 1.313, 11.586], [-10.953, 3.794, 11.586], [-3.623, 10.653, 11.586], [-5.14, 8.318, 11.586], [-6.656, 5.983, 11.586], [-8.173, 3.648, 11.586], [-8.678, -5.983, 11.586], [-1.348, 0.876, 11.586], [-2.865, -1.459, 11.586], [-4.381, -3.794, 11.586], [-5.898, -6.129, 11.586], [-9.942, -3.502, 11.586], [-2.612, 3.357, 11.586], [-4.129, 1.022, 11.586], [-5.645, -1.313, 11.586], [-7.162, -3.648, 11.586], [-2.359, 8.172, 11.586], [-3.876, 5.838, 11.586], [-5.392, 3.502, 11.586], [-6.909, 1.168, 11.586], [-8.426, -1.168, 11.586], [-8.341, 0.438, 9.343], [-9.605, 2.919, 9.343], [-11.122, 0.584, 9.343], [-3.792, 7.443, 9.343], [-5.308, 5.108, 9.343], [-6.825, 2.773, 9.343], [-7.33, -6.859, 9.343], [0.0, 0.0, 9.343], [-5.055, 9.924, 9.343], [-6.572, 7.589, 9.343], [-8.089, 5.254, 9.343], [-8.594, -4.378, 9.343], [-1.264, 2.481, 9.343], [-2.78, 0.146, 9.343], [-4.297, -2.189, 9.343], [-5.814, -4.524, 9.343], [-9.858, -1.897, 9.343], [-2.528, 4.962, 9.343], [-4.044, 2.627, 9.343], [-5.561, 0.292, 9.343], [-7.078, -2.043, 9.343], [-6.993, -0.438, 7.058], [-8.257, 2.043, 7.058], [-9.774, -0.292, 7.058], [-2.444, 6.567, 7.058], [-3.96, 4.232, 7.058], [-5.477, 1.897, 7.058], [-9.521, 4.524, 7.058], [-11.038, 2.189, 7.058], [-3.707, 9.048, 7.058], [-5.224, 6.713, 7.058], [-6.741, 4.378, 7.058], [-7.246, -5.254, 7.058], [-8.763, -7.589, 7.058], [-1.432, -0.73, 7.058], [-6.488, 9.194, 7.058], [-8.004, 6.859, 7.058], [-8.51, -2.773, 7.058], [-10.027, -5.108, 7.058], [-2.696, 1.751, 7.058], [-4.213, -0.584, 7.058], [-5.73, -2.919, 7.058]]}}], "notes_on_the_results": {"notes": ["the sheet is chemically bound, by over 1 J/m², so mixed states may lie in its gap, and the barriers only say where the free sheet's edges would lie"]}, "run_times": ["starting structure from the learned potential PET-MAD, 2 runs (123 to 144 atoms): 61 to 70 s each on 16 vCPUs (Intel Xeon).", "r²SCAN+rVV10 relaxation in our DFT code, 2 runs (123 to 144 atoms): 525 to 1,795 s each on 60 vCPUs (AMD EPYC).", "r²SCAN+rVV10 single point in our DFT code, 2 runs (123 to 144 atoms): 513 to 1,192 s each on 60 vCPUs (AMD EPYC).", "r²SCAN+rVV10 single points on the whole and its two parts in our DFT code, 2 runs (123 to 144 atoms): 507 to 1,007 s each on 60 vCPUs (AMD EPYC, Intel Xeon)."]}